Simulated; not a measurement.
{"formula": "Co3Rh", "space_group": "Pm-3m", "property": "magnetocrystalline anisotropy and orbital moments", "method": {"name": "r²SCAN with spin–orbit coupling, by second variation with a local stand-in for r²SCAN's exchange–correlation kernel in the spins' response", "program": "dft", "known_error": "We haven't tested its orbital moments against measurements."}, "notes": ["Orbital moments are means over a site's atoms, within atomic spheres, in second variation, and positive where parallel to the atom's spin.", "The finest k-mesh has 864 points, with 40 empty bands and a smearing of 0.1 eV.", "The remaining notes are on the crystal's structure and ground state.", "r²SCAN puts the magnetic metals Cr, Fe and Co too low in energy beside many of their compounds, so one that has been made can seem unstable, most of all where that element is among its competing phases.", "r²SCAN can give a metal moments that are too large, or that the real one lacks, and can choose the wrong order."], "caution": "The crystal's structure or ground state is in some doubt; see the notes after the results.", "structure": {"cell": {"a": 3.623}, "sites": [["Co", "3c", 0, 0.5, 0.5], ["Rh", "1a", 0, 0, 0]], "relaxed_in": "r²SCAN", "starting_structure": "a calculated one from the Open Quantum Materials Database"}, "values": {"anisotropy_constant_MJ_per_m3": null, "spin_magnetisation_T": 1.69, "orbital_moments_μB": {"spins along a": {"Co": 0.078, "Rh": 0.051}}}, "ground_state": {"method": "r²SCAN", "program": "dft", "energy_above_hull_meV_per_atom": 18, "magnetic_order": "ferromagnetic"}, "notes_on_the_results": {"notes": ["Spin–orbit coupling is added to the collinear state by second variation. In r²SCAN the spin moments within atomic spheres are Co 2.12, Rh 0.88 μB.", "The crystal and its order are cubic, so to second order in the coupling no direction is favoured. The fourth-order constant that is left isn't calculated. In a metal it is usually some hundredths of a MJ/m³, but can be much more where an atom has a large orbital moment.", "The remaining notes are on the crystal's structure and ground state.", "The ground state leaves out spin–orbit coupling, which is strong on Rh, and can change or remove the moments, and with them the order and any gap."]}, "run_times": {"this_property": ["r²SCAN single point with force-theorem magnetic anisotropy (4 atoms, 864 k-points, spin-polarised): 20 s on 4 vCPUs (AMD EPYC)."]}}